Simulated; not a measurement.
{"formula": "Na3SiSe4", "space_group": "P2_1/c", "property": "point defect", "of": {"defect": "S on Se's site", "site": ["Se", "4e", 0.3362, 0.2341, 0.4431]}, "method": {"name": "r²SCAN+rVV10 supercell at one k-point, searched from several starting structures in PBEsol, corrected for its size, and set against HSE06's band edges", "program": "VASP 6.6.1, with our DFT code for the band edges and the permittivity, and pydefect 0.10.1 for the correction"}, "notes": ["An electron that might trap itself beside it wasn't sought. Only the nearest neighbours are listed, so longer bonds may be left out. HSE06 often makes so wide a gap too narrow, by a few tenths of an eV or, in the widest, by over 2 eV, so levels may lie further from one edge or both than is given, and one just inside the true gap may be missed. The edges' error also passes into the formation energies of charged states, and of those with a shallow or localised carrier.", "The remaining notes are on the crystal's structure and ground state.", "The gap in r²SCAN+rVV10 is typically 20 to 30% too narrow, by our tests."], "caution": "Some of these results are doubtful; see the notes after them.", "values": {"host_band_gap_eV": 2.73, "stable_charges": [0], "further_charges_may_be_stable": true, "transition_levels": [], "formation_energy_with_fermi_level_at_valence_band_top_eV": {"0": 0.05}, "formation_energy_with_fermi_level_in_mid_gap_eV": 0.05, "growth_for_these_energies": {"favours_the_defect": "most", "chemical_potentials_from_elements_at_0_K_eV": {"S": -0.37, "Se": 0.0}, "in_equilibrium_with": ["solid Na₂SiSe₃ (structure by analogy)", "solid Na₂SiS₃ (structure by analogy)"]}}, "structure": {"cell": {"a": 7.256, "b": 16.859, "c": 13.624, "beta": 98.96}, "sites": [["Na", "4e", 0.0137, 0.202, 0.2848], ["Na", "4e", 0.0537, 0.5505, 0.7185], ["Na", "4e", 0.2468, 0.0659, 0.5004], ["Na", "4e", 0.2972, 0.6703, 0.9913], ["Na", "4e", 0.4278, 0.6118, 0.4788], ["Na", "4e", 0.4272, 0.1727, 0.7675], ["Si", "4e", 0.1128, 0.2243, 0.0277], ["Si", "4e", 0.3923, 0.5265, 0.231], ["Se", "4e", 0.058, 0.1812, 0.6365], ["Se", "4e", 0.1403, 0.6808, 0.5753], ["Se", "4e", 0.139, 0.5662, 0.1266], ["Se", "4e", 0.1975, 0.1077, 0.1177], ["Se", "4e", 0.3233, 0.0323, 0.8674], ["Se", "4e", 0.3362, 0.2341, 0.4431], ["Se", "4e", 0.4072, 0.5431, 0.8469], ["Se", "4e", 0.4791, 0.1512, 0.2202]], "relaxed_in": "r²SCAN+rVV10", "starting_structure": "a calculated one from the Materials Project"}, "ground_state": {"method": "r²SCAN+rVV10", "program": "our DFT code", "energy_above_hull_meV_per_atom": 1, "magnetic_order": "none"}, "notes_on_the_results": {"notes": ["Charges from +2 to −2 were calculated, in a supercell of 128 atoms whose images lie 14.4 Å apart. There, at one mean-value k-point, away from Γ, VASP relaxed 18 defect structures with PBEsol, and then, with r²SCAN+rVV10, the best at each charge that the defect held. A relaxation stops, often at its first step in the second functional, once it is predicted to gain under 4 meV more in the first or 8 meV in the second, and that gain is counted. One that runs out of steps may have up to 50 meV left. The size correction (after Kumagai and Oba) uses a static permittivity of 8.1 to 8.5 by axis. Of three sites it is on the one that is lowest at a charge of 0, by 0.05 and 0.14 eV in PBEsol. Its other charges were started only there, and on another site its levels may differ. Of the eight sites that Se has, only three were calculated.", "Aligned by the mean electrostatic potential, HSE06's valence-band top lies 0.35 eV below r²SCAN+rVV10's, and its conduction-band bottom 0.35 eV above r²SCAN+rVV10's, whose gap is 2.04 eV with the supercell's settings. Unless it is said below, a deep level stays put while those edges move, so its depth changes by that edge's shift.", "At a charge of 0, it has 1 Si at 2.09 Å, where Se had 1 Si at 2.24 Å. At a charge of −2, it has 1 Si at 2.09 Å, where Se had 1 Si at 2.24 Å, and one Na atom has moved 1.1 Å away from the defect's site. At a charge of +1 the defect has the localised hole. It is shared by two Se that were already bonded, and hold 37% of its orbital each. Their bond shortens from 2.41 to 2.31 Å. The first Se's bond to Si, of 2.36 Å, lengthens by 0.07 Å, and its 2 bonds to Na, of 2.96 to 3.06 Å, lengthen by between 0.15 and 0.19 Å.", "The following capture's numbers are only for information, and aren't settled, since the energy of one of its two charges isn't. At a charge of −2 the defect can capture a hole from the valence-band top, which frees 1.53 eV. Its luminescence isn't settled, since with the atoms held the charge of −1 didn't stay on the defect, so these numbers are only for information. The atoms then move, by 12.5 amu^½ Å in mass-weighted distance, and give 0.78 eV to phonons, so the emission peaks at 0.75 eV. Of that relaxation, 0.13 eV is the correction for the cell's size, mostly for the ions' polarisation beyond it. The motion and its forces are only those within the cell. By the forces that set off that motion, the phonons' mean energy is 12 meV, and so the Huang–Rhys factor is 63. That makes the band 0.23 eV wide at half its height in the cold, and 0.48 eV at 300 K. The two states' parabolas cross 0.18 eV up, which is the classical barrier to capture without light. Any error in HSE06's gap passes into these energies. This capture is at the level (−1/−2), 1.53 eV above the valence-band top and 1.20 eV below the conduction-band bottom. That isn't among the levels above, since the state at a charge of −1 misses being stable by 0.15 eV where it comes nearest. In that state, with one unpaired electron and 84% of the atoms' spin on two Se, it has 1 Si at 2.10 Å, where Se had 1 Si at 2.24 Å.", "At a charge of −2, but for the move of the conduction-band bottom to HSE06's, electrons are bound hardly more deeply than in the perfect crystal, if at all, and may lie on the host. So that charge isn't counted. A hole traps itself beside it by 0.29 eV, and in the perfect crystal by 0.31 eV, so the defect hardly binds it, and the energy and levels at a charge of +1 aren't counted. Whether a charge more negative than 0 is stable isn't known, since that turns on an energy that this method can't give.", "These numbers aren't settled, and are only for information. With the Fermi level at the valence-band top, the formation energy came out at −0.23 eV at a charge of +1, 1.88 eV at −1 and 3.41 eV at −2. A localised carrier's energy is from an orbital of the distorted cell without it, and moves with its band edge from r²SCAN to HSE06. Counted from the valence-band top, the runs put the level (+1/0) at 0.29 eV and the level (0/−2) at 1.68 eV."], "on_the_method": {"known_error": "This sort of defect wasn't checked systematically, but donors' levels deeper than 0.1 eV were 0.4 eV from measured ones on average, and anion vacancies' 0.6 eV; formation energies were 0.5 eV off for Schottky and Frenkel pairs, nearly all in halides, and a like calculation of neutral oxygen vacancies was 0.8 eV off."}}, "run_times": {"this_property": ["Our DFT code, r²SCAN single point, 2 runs (64 atoms): 12 s (8 k-points) and 80 s (36 k-points) on 16 vCPUs.", "Our DFT code, r²SCAN single point with band energies, 3 runs (64 atoms): from 56 s (16 k-points, bands at 4 k-points) to 1.8 min (8 k-points, bands at 34 k-points) on 16 vCPUs (Intel Xeon), summing to 4.2 min.", "Our DFT code, HSE06 single point with band energies (64 atoms, 3 k-points, bands at 2 k-points): 11 min on 32 vCPUs (Intel Xeon).", "Our DFT code, r²SCAN DFPT Γ-point phonons, permittivity and Born charges with their ground state (64 atoms, 12 k-points, further k-points of its own for the field's response): 11 min on 16 vCPUs (AMD EPYC).", "pydefect, finite-size charge corrections, 31 runs: 2 to 7 s each on 4 vCPUs, summing to 2.1 min.", "Its runs, timed or not, include those on the perfect crystal, and any on an element, but not those behind its hull of competing phases."]}}